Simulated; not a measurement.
{"formula": "La2Rh4Sn3As", "space_group": "P-4m2", "property": "Bader charges", "method": {"name": "r²SCAN, with Bader's analysis of the density", "program": "our DFT code", "known_error": "In our tests on over 100 crystals, our DFT code's and VASP's mean charges of an element differed by 0.01 e in the median, and by about 0.3 e at most, in perchlorates, where our DFT code's match a calculation with all the electrons."}, "notes": ["Sites are numbered by element in the order of the structure's list, and are given only where an element's atoms differ by 0.05 e or more.", "A Bader charge is not an oxidation state: in a salt it's usually smaller, and in an alloy it also counts how the atoms share the space.", "Our own script averages the atoms' charges, and gives any maximum of the density on a bond between two like atoms of a non-metal or metalloid to those atoms.", "Electrons between the atoms, as in an electride, count as an atom's unless the density has a maximum there.", "The values leave out spin–orbit coupling."], "values": {"mean_charges_e": {"La": 1.61, "Rh": -0.88, "Sn": 0.24, "As": -0.41}, "charges_of_unlike_sites_e": {"Rh1": -0.82, "Rh2": -0.81, "Rh3": -0.94, "Sn1": 0.34, "Sn2": 0.18}, "mean_basin_volumes_Å3": {"La": 22.3, "Rh": 21.5, "Sn": 20.5, "As": 19.6}}, "structure": {"cell": {"a": 4.516, "c": 10.373}, "sites": [["La", "2g", 0, 0.5, 0.2587], ["Rh", "1a", 0, 0, 0], ["Rh", "1b", 0.5, 0.5, 0], ["Rh", "2g", 0, 0.5, 0.6165], ["Sn", "1c", 0.5, 0.5, 0.5], ["Sn", "2g", 0, 0.5, 0.8688], ["As", "1d", 0, 0, 0.5]], "relaxed_in": "r²SCAN", "starting_structure": "a calculated one from the Alexandria database"}, "ground_state": {"method": "r²SCAN", "program": "our DFT code", "energy_above_hull_meV_per_atom": 82, "magnetic_order": "none"}, "run_times": {"this_property": ["Our DFT code, r²SCAN single point with Bader charges (10 atoms, 432 k-points): 45 s on 4 vCPUs (AMD EPYC)."]}}